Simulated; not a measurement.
{"material": "amorphous Sb₁₆Te₄₃.₇Se₄₀.₃", "family": "chalcogenide glasses", "design": {"Ge": 0, "As": 0, "Sb": 16, "Si": 0, "Ga": 0, "chalcogens": {"Te": 52, "Se": 48}}, "nominal_atomic_percent": {"Sb": 16, "Te": 43.68, "Se": 40.32}, "method": "One small cell of this glass, which a learned potential quenched from the melt. r²SCAN-D3 in the DFT code relaxed the atoms without spin, in a cell whose volume the potential had set, and HSE06 was run on the result. A gap lies between a cell's highest filled and lowest empty levels at Γ. The gap without tail states leaves about four orbitals per hundred atoms out of each band. The formation energy is from the elements' crystals, with no correction. The quench is many orders of magnitude faster than any real melt's, and the glass has no hydrogen or pores, so a deposited film may be denser or lighter. This composition may crystallise or unmix when it is really melted. In tests r²SCAN-D3 lowered the potential's resting cells by 20 to 75 meV/atom, so the potential's structures are approximate. No glass with Sb and without Ge was compared with measurements. In such selenides this potential has given Sb four Se at 2.72 Å, where measured Ge–Ga–Sb–Se glasses have three at 2.58 Å, so this network may be its artefact.", "check_against_measurements": "None of these values has been checked against measurements.", "atoms_in_the_cell": {"Sb": 14, "Se": 33, "Te": 36}, "shows_crystalline_order": false, "formation_energy_ev_per_atom": -0.0, "r2scan_gap_ev": 0.365, "r2scan_gap_without_tail_states_ev": 1.028, "hse06_gap_ev": 0.55, "hse06_gap_without_tail_states_ev": 1.393, "relaxation": {"converged": true, "steps": 42, "energy_change_ev": -3.967, "largest_force_left_ev_per_angstrom": 0.048}, "structure_from_the_learned_potential": {"cubic_cell_side_angstrom": 14.0, "positions_angstrom": {"Sb": [[3.524, 3.36, 11.769], [12.608, 5.238, 0.1], [7.113, 6.33, 13.53], [1.449, 10.419, 6.065], [1.139, 0.431, 12.623], [13.583, 12.049, 9.929], [10.811, 13.08, 11.98], [2.278, 9.457, 11.816], [10.101, 12.705, 1.449], [0.067, 4.751, 10.887], [4.759, 9.415, 7.002], [9.686, 4.358, 11.32], [8.116, 8.592, 10.225], [13.535, 13.809, 2.118]], "Se": [[1.141, 4.844, 13.464], [10.208, 9.141, 13.419], [12.126, 6.824, 5.746], [8.883, 1.148, 11.965], [2.944, 8.309, 5.512], [3.576, 1.177, 13.116], [12.558, 4.334, 8.535], [11.841, 0.594, 0.214], [5.769, 9.884, 10.347], [8.017, 13.085, 8.589], [9.655, 0.426, 3.398], [4.062, 6.738, 9.767], [12.433, 3.753, 2.375], [4.291, 11.864, 13.43], [0.118, 12.99, 7.105], [9.387, 5.093, 13.804], [10.743, 6.593, 10.341], [8.331, 10.887, 2.461], [2.19, 11.652, 3.881], [1.519, 2.561, 10.24], [4.637, 0.606, 8.962], [6.114, 10.299, 4.955], [3.289, 11.467, 7.569], [12.203, 11.634, 2.589], [12.684, 11.147, 12.231], [3.565, 7.183, 12.049], [12.41, 0.367, 10.388], [1.297, 12.69, 0.6], [12.214, 3.325, 12.262], [1.925, 12.81, 10.733], [0.826, 8.982, 9.686], [12.531, 7.119, 11.759], [0.57, 8.684, 13.706]], "Te": [[9.81, 9.945, 6.506], [9.209, 7.739, 3.18], [7.962, 2.467, 6.288], [9.708, 11.497, 9.622], [6.177, 12.063, 11.685], [5.784, 2.536, 10.189], [12.059, 1.725, 5.322], [7.835, 9.861, 0.171], [7.466, 0.273, 13.902], [13.756, 7.388, 3.783], [11.741, 13.12, 6.28], [11.429, 8.222, 1.561], [1.706, 6.648, 8.685], [12.221, 8.853, 7.309], [5.503, 7.19, 3.056], [9.119, 1.413, 8.564], [4.663, 9.808, 0.97], [5.431, 5.681, 7.074], [6.062, 4.845, 4.501], [3.682, 5.848, 1.397], [9.868, 4.512, 6.012], [1.97, 0.087, 4.664], [9.448, 4.953, 3.284], [3.776, 1.359, 2.885], [8.121, 7.923, 7.447], [8.32, 2.062, 1.979], [5.637, 13.327, 2.727], [3.16, 4.024, 7.308], [13.911, 2.685, 7.205], [1.992, 8.955, 1.793], [5.628, 4.059, 0.454], [1.584, 5.34, 4.496], [7.01, 5.815, 10.727], [0.927, 3.311, 2.726], [6.165, 12.837, 5.398], [4.541, 1.59, 6.611]]}}, "structure_relaxed_by_dft": {"cubic_cell_side_angstrom": 14.0, "positions_angstrom": {"Sb": [[3.472, 3.416, 11.666], [12.298, 5.344, 13.984], [7.362, 6.123, 13.228], [1.322, 11.166, 6.17], [0.865, 0.513, 12.559], [13.528, 12.094, 9.668], [10.767, 13.228, 12.238], [2.442, 9.353, 11.414], [9.973, 12.42, 1.514], [0.149, 4.746, 10.625], [4.289, 9.042, 6.632], [9.905, 4.102, 11.014], [8.168, 9.037, 10.739], [13.339, 13.676, 2.072]], "Se": [[1.011, 5.469, 13.874], [10.041, 9.078, 13.841], [12.614, 6.853, 6.519], [8.981, 1.231, 11.827], [2.65, 9.237, 4.685], [3.202, 1.428, 13.307], [12.363, 4.55, 8.681], [11.81, 0.722, 0.218], [6.028, 10.468, 10.241], [7.766, 12.703, 8.226], [9.682, 0.144, 3.481], [4.005, 6.967, 9.42], [12.843, 3.278, 2.218], [4.499, 12.263, 13.618], [0.591, 13.645, 7.43], [9.427, 4.567, 13.574], [10.573, 6.663, 10.587], [8.323, 10.892, 2.897], [2.211, 12.358, 3.998], [1.563, 2.594, 10.066], [4.348, 0.375, 9.418], [6.365, 10.123, 5.379], [3.333, 11.117, 7.826], [12.127, 11.389, 2.462], [12.111, 10.618, 11.586], [3.376, 6.902, 11.684], [12.194, 0.268, 10.316], [1.186, 12.814, 0.523], [12.395, 3.376, 12.146], [1.715, 12.599, 10.938], [0.566, 8.714, 9.639], [12.433, 7.111, 11.976], [0.55, 9.157, 13.199]], "Te": [[9.324, 9.377, 6.414], [9.036, 6.545, 2.904], [7.524, 2.339, 6.633], [10.112, 11.018, 9.934], [6.527, 12.207, 12.083], [5.696, 2.458, 10.229], [12.239, 1.779, 5.275], [7.853, 9.088, 1.112], [7.552, 0.998, 13.964], [13.407, 7.572, 4.139], [12.299, 13.195, 6.402], [11.366, 7.932, 1.856], [1.718, 6.856, 8.241], [11.864, 9.1, 7.463], [5.507, 7.371, 3.253], [9.381, 0.523, 7.733], [4.468, 9.757, 0.445], [5.487, 5.09, 6.669], [6.286, 4.83, 4.005], [3.923, 6.338, 1.155], [9.322, 4.443, 6.806], [1.978, 0.893, 4.162], [10.459, 4.498, 4.283], [4.586, 1.498, 3.226], [8.011, 7.756, 8.215], [8.869, 2.19, 2.132], [5.746, 13.122, 2.845], [3.209, 3.608, 6.703], [13.772, 3.27, 6.915], [1.933, 9.399, 1.37], [5.668, 4.261, 0.489], [1.649, 6.031, 4.061], [6.978, 5.333, 10.591], [1.177, 4.014, 2.057], [6.354, 12.613, 5.719], [4.167, 0.936, 6.965]]}}, "run_times": ["a learned potential's quench at 0.5 K/ps in LAMMPS, 4 melts to a run, 4 runs (399 to 401 atoms): 4,371 to 6,127 s each on 4 vCPUs (AMD EPYC).", "a learned potential's quench of 6 small cells in LAMMPS (77 atoms): 213 s on 4 vCPUs (AMD EPYC).", "r²SCAN-D3 relaxation, 6 runs (77 to 83 atoms): 194 to 831 s each on 16 vCPUs (AMD EPYC, Intel Xeon).", "r²SCAN-D3 single point, 6 runs (77 to 83 atoms): 9 to 28 s each on 16 vCPUs (AMD EPYC, Intel Xeon).", "HSE06 single point, 6 runs (77 to 83 atoms): 30 to 55 s each on 16 vCPUs (AMD EPYC, Intel Xeon)."]}